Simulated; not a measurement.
{"formula": "Hf2V3Ge", "space_group": "P6_3/mmc", "property": "optical response and colour of a metal", "method": {"name": "r²SCAN", "program": "dft", "known_error": "In our tests on 21 metals, its reflectance near 633 nm missed the measured one by 4 percentage points in the median, but by 19 to 28 in copper, TiN and AuAl₂, and in an earlier test by 38 in VN."}, "notes": ["The spectrum is that of independent particles, without local fields or spin–orbit coupling. The free electrons' damping isn't calculated, but taken as 0.1 eV. The transitions between bands are smeared by 0.1 eV, and their lifetimes, which would smooth peaks and dips, are left out.", "A reflectance is a flat surface's at normal incidence, and the colour is that of its mirror reflection in daylight. They and ε are means over polarisations. The film is free-standing and has that mean ε, and the sunlight is AM1.5G. The sphere is far smaller than the wavelength, and a value for a range is a mean over photon energy.", "These are the figures of the magnetic order that is given, and can change much with that order. The plasma energy and colour can be far off if the moments are false. Its magnetic order, with its orbitals, has less symmetry than the structure, and so adds to any difference between polarisations. Domains, or warmth, would average that part out.", "The lowest plasmon is taken as the first energy at which ε₁ rises through zero with an ε₂ under 2, or under 5 if that zero is sharp. The strongest peak of energy loss can lie far higher. Over 8 eV ε₁ often grazes zero, so the plasmon can be many eV wide, and another zero could have counted. Its energy hasn't been tested against measurement.", "The remaining notes are on the crystal's structure and ground state.", "r²SCAN can give a metal moments that are too large, or that the real one lacks, and can choose the wrong order."], "caution": "The crystal's structure or ground state is in some doubt; see the notes after the results.", "structure": {"cell": {"a": 5.242, "c": 8.459}, "sites": [["Hf", "4f", "1/3", "2/3", 0.058], ["V", "6h", 0.8234, 0.6468, 0.25], ["Ge", "2a", 0, 0, 0]], "relaxed_in": "r²SCAN", "starting_structure": "a calculated one from the Materials Project"}, "values": {"unscreened_plasma_energy_of_free_electrons_eV": 1.53, "polarisation_of_plasmon_and_onset": "along c", "lowest_plasmon_eV": 9.02, "interband_onset_eV": null, "reflectance_percent": {"450 nm": 50, "550 nm": 51, "633 nm": 54, "650 nm": 55}, "permittivity_at_633_nm": {"ε1": 0.86, "ε2": 22}, "interband_ε2": {"0.5 eV": 70, "0.75 eV": 55, "1 eV": 46, "1.25 eV": 38, "1.5 eV": 30, "2 eV": 21, "3 eV": 17, "5 eV": 10}, "colour_CIELAB": {"L*": 77, "a*": 2, "b*": 1, "C*": 3}, "sunlight_absorbed_by_an_opaque_piece_percent": 43, "daylight_through_a_10_nm_film_percent": 23, "width_of_hyperbolic_range_eV": null, "absorption_of_a_small_sphere_in_water_um2_per_um3": {"400 to 700 nm": 13, "700 to 1350 nm": 4.2}, "mean_interband_ε2_from_800_to_2500_nm": 46}, "ground_state": {"method": "r²SCAN", "program": "dft", "energy_above_hull_meV_per_atom": 41, "magnetic_order": "ferrimagnetic"}, "notes_on_the_results": {"notes": ["The free electrons' plasma energy is 1.53 eV (1.4 across c and 1.7 along c). The plasmon is given for light polarised along c, where the crystal conducts best. That polarisation's ε₁ first rises through zero at 1.93 eV, but with an ε₂ of 23 that is too damped to count as a plasmon. The lowest zero that is sharp, or has little loss, is the plasmon at 9.02 eV.", "For light polarised along c, the ε₂ of the transitions between bands is already over 1 at 0.3 eV, the lowest energy that is looked at, so no onset is given. A clear window, in which it stays under 1 just above the plasmon, is looked for only where the plasmon lies under 5 eV.", "At 633 nm, by axis, ε is 1.3 + 21i across c and 0.06 + 22i along c. Depending on the polarisation, the reflectance runs from 52 to 56%, a contrast of 4 points.", "The absorption of a small sphere of it in water has no strong, clear peak between 0.5 and 5 eV, but rises to 46 μm² per μm³ by 5 eV. The sphere's plasmon needs ε₁ near −3.5 and a small ε₂.", "From 2.71 eV to 3.38 eV, ε₁ is negative for one polarisation and positive for another, and that is the widest of several such stretches. But to count as hyperbolic it has to be larger in size than ε₂ in both, and no such range is 0.05 eV wide. Within that stretch it comes nearest at 3.18 eV, where ε is 1.5 + 17i across c and −2.0 + 15i along c.", "The order of its spins splits polarisations that the structure makes alike, so its contrast between polarisations and any hyperbolic range may owe something to that order, and aren't given as values.", "The remaining notes are on the crystal's structure and ground state.", "In its magnetic order, a distortion strains the crystal by up to 0.4% and shifts atoms by up to 0.03 Å, which is averaged out in the structure that is given."]}, "run_times": {"this_property": ["r²SCAN single point with independent-particle optics (12 atoms, 500 k-points, 217 bands, k·p interpolation between the k-points, spin-polarised): 2.5 min on 16 vCPUs (AMD EPYC)."]}}